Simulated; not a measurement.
{"formula": "RbCl", "space_group": "Fm-3m", "property": "the elastic constants, and the bulk, shear and Young's moduli", "method": {"name": "small strains, starting from the crystal as relaxed in vdW-DF-cx", "program": "VASP 6.6.1", "run_in": "vdW-DF-cx", "as_run": ["VASP strained the relaxed crystal, in vdW-DF-cx."], "in_general": "The cell is strained slightly along each independent direction, its atoms are relaxed, and the elastic constants are read from the stresses, in the ground state's own method and magnetic order. The moduli are Hill's means for a dense polycrystal at 0 K. They say how a perfect crystal gives at first, and nothing of when it yields or breaks. Our DFT code, VASP or ABINIT gives the forces and stresses, and our own scripts fit the constants to them. Outside our DFT code they also relax the atoms, and they correct VASP's stress for its cutoff."}, "notes": ["VASP strained the relaxed crystal, in vdW-DF-cx."], "caution": "Some of these results are doubtful; see the notes after them.", "values": {"bulk_modulus_in_GPa": 15, "shear_modulus_in_GPa": 8, "Young's_modulus_in_GPa": 20}, "structure": {"cell": {"a": 6.589}, "sites": [["Rb", "4a", 0, 0, 0], ["Cl", "4b", 0.5, 0.5, 0.5]], "relaxed_in": "vdW-DF-cx", "starting_structure": "a measured one from the Crystallography Open Database"}, "notes_on_the_results": {"notes": ["Elastic constants in GPa (atoms relaxed under strains of about 1%): C₁₁ = 38.7, C₁₂ = 3.7, C₄₄ = 4.4.", "A polycrystal, by Hill's mean: bulk modulus 15.4 GPa, shear modulus 8.0 GPa, Young's modulus 20.5 GPa, Poisson's ratio 0.28. The crystal is so anisotropic that the mean is only a rough guide, since Reuss's and Voigt's bounds put the shear modulus between 6.3 and 9.7 GPa."]}, "run_times": {"this_calculation": ["The learned potential PET-OMat, finite-difference Hessian to precondition DFT's relaxation, 2 runs (2 atoms): 1 s each on 4 vCPUs (AMD EPYC).", "VASP, vdW-DF-cx relaxation in a fixed cell for the elastic constants, 2 runs (2 atoms, 7×7×7 k-mesh, 1 step): 25 s each on 16 vCPUs.", "Together these used 13 vCPU-minutes."]}}